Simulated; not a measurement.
{"formula": "NbRuPtCu", "space_group": "Pmmm", "property": "electric field gradients and quadrupole couplings", "method": {"name": "r²SCAN", "program": "dft", "known_error": "These runs use's own PAW data, which differ from the ground state's."}, "notes": ["The gradients are for atoms at rest. Vzz is the tensor's principal value of largest size. A coupling is the size of eQVzz/h, for the isotope's tabulated quadrupole moment Q (Stone, IAEA, INDC(NDS)-0833, 2021).", "Spin–orbit coupling is left out, which can move the gradients at and beside Pt. In our tests it moved some heavy elements' by next to nothing, and Bi's in Bi₂Se₃ by over half.", "We haven't compared a gradient at Pt with measurement, so the known error doesn't cover it."], "caution": "Some of these results are doubtful; see the notes after them.", "values": {"sites": {"Nb": {"Vzz_1e21_V_per_m2": 1.71, "asymmetry": 0.54, "isotope": "93Nb", "quadrupole_coupling_size_MHz": 13.2, "highest_NQR_line_MHz": 2.15}, "Ru": {"Vzz_1e21_V_per_m2": -6.9, "asymmetry": 0.78, "isotope": "101Ru", "quadrupole_coupling_size_MHz": 76.8, "highest_NQR_line_MHz": 21.0}, "Pt": {"Vzz_1e21_V_per_m2": 16.5, "asymmetry": 0.2, "Vzz_axis": "along a"}, "Cu": {"Vzz_1e21_V_per_m2": -2.13, "asymmetry": 0.68, "isotope": "63Cu", "quadrupole_coupling_size_MHz": 11.4, "highest_NQR_line_MHz": 6.1}}}, "structure": {"cell": {"a": 3.608, "b": 3.836, "c": 4.158}, "sites": [["Nb", "1a", 0, 0, 0], ["Ru", "1f", 0.5, 0.5, 0], ["Pt", "1d", 0.5, 0, 0.5], ["Cu", "1g", 0, 0.5, 0.5]], "relaxed_in": "r²SCAN", "starting_structure": "a calculated one from the Alexandria database"}, "ground_state": {"method": "r²SCAN", "program": "dft", "energy_above_hull_meV_per_atom": 60, "magnetic_order": "none"}, "notes_on_the_results": {"notes": ["By Löwdin's projections in the DFT code, Pt's d orbitals hold 8.95 electrons, and dxy + dx²−y² − (dxz + dyz)/2 − dz² is −0.02, with z along the axis of Vzz. These counts move charge from anions to cations, so they compare only between sites with like neighbours, and to about 0.03 electron. A positive imbalance makes Vzz more positive, but uneven p orbitals, which aren't counted, often outweigh it.", "The gradient at Pt is what is left of large parts that cancel.", "At Nb, Ru and Cu, a coarser mesh of k-points may change the gradient by up to a quarter, or by 0.04 × 10²¹ V/m² where it is small."]}, "run_times": {"this_property": ["r²SCAN single point with electric field gradients (4 atoms, 16,720 k-points): 4.9 min on 4 vCPUs (Intel Xeon).", "r²SCAN single point with electric field gradients on a coarser k-mesh as a check (4 atoms, 6,720 k-points): 1.9 min on 4 vCPUs (Intel Xeon).", "r²SCAN single point (4 atoms, 3,432 k-points): 39 s on 4 vCPUs (AMD EPYC).", "Together these used 30 vCPU-minutes."]}}